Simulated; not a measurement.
{"formula": "CsRbK2OCl2", "space_group": "I4mm", "property": "spin–orbit splittings at the band edges", "method": {"name": "r²SCAN with spin–orbit coupling", "program": "dft", "known_error": "In our tests on 11 semiconductors with no atom heavier than tellurium, r²SCAN's split-off energies were typically 5% under the measured ones (in Carrier and Wei, arXiv:cond-mat/0403409), while its gaps are usually too narrow, and its spin splittings have had only one test against measurement (Sakano et al., arXiv:1205.3005)."}, "notes": ["The bands, and so the gap, were made self-consistent with spin–orbit coupling, with no atom moved.", "The remaining notes are on the crystal's structure and ground state.", "The gap in r²SCAN+rVV10 is typically 20 to 30% too narrow, by our tests."], "structure": {"cell": {"a": 5.092, "c": 16.806}, "sites": [["Cs", "2a", 0, 0, 0], ["Rb", "2a", 0, 0, 0.3201], ["K", "4b", 0, 0.5, 0.1614], ["O", "2a", 0, 0, 0.1624], ["Cl", "2a", 0, 0, 0.5255], ["Cl", "2a", 0, 0, 0.7899]], "relaxed_in": "r²SCAN+rVV10", "starting_structure": "a calculated one from the Open Quantum Materials Database"}, "values": {"r²SCAN_gap_without_the_coupling_eV": 1.5, "r²SCAN_gap_with_the_coupling_eV": 1.49, "valence_top_at": "Γ", "conduction_bottom_at": "Γ", "valence_spin_splitting_meV": 0, "valence_spin_splitting_coefficient_α_eV_Å": "under 0.05", "conduction_spin_splitting_meV": 0, "conduction_spin_splitting_coefficient_α_eV_Å": "under 0.05"}, "ground_state": {"method": "r²SCAN+rVV10", "program": "dft", "energy_above_hull_meV_per_atom": 19, "magnetic_order": "none"}, "notes_on_the_results": {"notes": ["Without the coupling, neither edge is a threefold level that lies clear of the other bands, so no split-off energy is given.", "Spins at the valence edge: the band's two branches lie within 1 meV of each other. Near Γ they have no splitting that is linear in k, or one with a coefficient under 0.05 eV Å.", "Spins at the conduction edge: the band's two branches lie within 1 meV of each other. Near Γ they have no splitting that is linear in k, or one with a coefficient under 0.05 eV Å. The fit gives about 0.018, which is too small to be resolved here."]}, "run_times": {"this_property": ["r²SCAN single point, 2 runs (7 atoms): 8 s (75 k-points) and 12 s (200 k-points) on 4 vCPUs (Intel Xeon).", "r²SCAN single point with band energies, 2 runs (7 atoms, 75 k-points): 11 s (bands at 49 k-points) and 12 s (bands at 4 k-points) on 4 vCPUs (Intel Xeon).", "r²SCAN+SOC single point with band energies (7 atoms, 75 k-points, with a search for the band edges over many further k-points): 28 s on 16 vCPUs (Intel Xeon).", "Together these used 10 vCPU-minutes."]}}